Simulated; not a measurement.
{"formula": "CaLaBi6", "space_group": "P4/mmm", "property": "Bader charges", "method": {"name": "r²SCAN+rVV10, with Bader's analysis of the density", "program": "our DFT code", "known_error": "In our tests on over 100 crystals, our DFT code's and VASP's mean charges of an element differed by 0.01 e in the median, and by about 0.3 e at most, in perchlorates, where our DFT code's match a calculation with all the electrons."}, "notes": ["Sites are numbered by element in the order of the structure's list, and are given only where an element's atoms differ by 0.05 e or more.", "A Bader charge is not an oxidation state: in a salt it's usually smaller, and in an alloy it also counts how the atoms share the space.", "Our own script averages the atoms' charges, and gives any maximum of the density on a bond between two like atoms of a non-metal or metalloid to those atoms.", "Electrons between the atoms, as in an electride, count as an atom's unless the density has a maximum there.", "The values leave out spin–orbit coupling."], "structure": {"cell": {"a": 4.929, "c": 10.043}, "sites": [["Ca", "1a", 0, 0, 0], ["La", "1b", 0, 0, 0.5], ["Bi", "1c", 0.5, 0.5, 0], ["Bi", "1d", 0.5, 0.5, 0.5], ["Bi", "4i", 0, 0.5, 0.2458]], "relaxed_in": "r²SCAN+rVV10", "starting_structure": "a calculated one from the Alexandria database"}, "values": {"mean_charges_e": {"Ca": 1.38, "La": 1.43, "Bi": -0.47}, "charges_of_unlike_sites_e": {"Bi1": -0.44, "Bi2": -0.55, "Bi3": -0.46}, "mean_basin_volumes_Å3": {"Ca": 15.3, "La": 24.2, "Bi": 34.1}}, "ground_state": {"method": "r²SCAN+rVV10", "program": "our DFT code", "energy_above_hull_meV_per_atom": 39, "magnetic_order": "none"}, "notes_on_the_results": {"notes": ["The remaining notes are on the crystal's structure and ground state.", "Spin–orbit coupling takes the ground state's density of states at the Fermi level from 0.48 to 0.60 per eV per atom."]}, "run_times": {"this_property": ["Our DFT code, r²SCAN+rVV10 single point with Bader charges (8 atoms, 384 k-points): 28 s on 4 vCPUs (AMD EPYC)."]}}